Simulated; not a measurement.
{"formula": "AcZnSnH", "space_group": "P3m1", "property": "electric field gradients and quadrupole couplings", "method": {"name": "r²SCAN", "program": "dft", "known_error": "In our tests on 74 crystals, 83 quadrupole couplings of various elements lay typically 10% from the measured ones, and within 25% four times in five, though small ones can be far off."}, "notes": ["The gradients are for atoms at rest. Vzz is the tensor's principal value of largest size. A coupling is the size of eQVzz/h, for the isotope's tabulated quadrupole moment Q (Stone, IAEA, INDC(NDS)-0833, 2021).", "Spin–orbit coupling is left out, which can move the gradients at and beside Sn. In our tests it moved some heavy elements' by next to nothing, and Bi's in Bi₂Se₃ by over half.", "We haven't compared a gradient at Ac with measurement, so the known error doesn't cover it.", "Our tests had no ²H.", "The remaining notes are on the crystal's structure and ground state.", "With spin–orbit coupling a gap in r²SCAN is usually too narrow, so it needn't be nearer the real one than the gap without."], "structure": {"cell": {"a": 4.542, "c": 4.818}, "sites": [["Ac", "1a", 0, 0, 0], ["Zn", "1b", "1/3", "2/3", 0.4408], ["Sn", "1c", "2/3", "1/3", 0.5287], ["H", "1b", "1/3", "2/3", 0.0687]], "relaxed_in": "r²SCAN", "starting_structure": "a calculated one from the Alexandria database"}, "values": {"sites": {"Ac": {"Vzz_1e21_V_per_m2": 9.89, "asymmetry": 0.0}, "Zn": {"Vzz_1e21_V_per_m2": 2.12, "asymmetry": 0.0, "Vzz_axis": "along c (towards a neighbouring H)", "isotope": "67Zn", "quadrupole_coupling_size_MHz": 6.24, "highest_NQR_line_MHz": 1.87}, "Sn": {"Vzz_1e21_V_per_m2": -6.86, "asymmetry": 0.0}, "H": {"Vzz_1e21_V_per_m2": 0.137, "asymmetry": 0.0, "isotope": "2H", "quadrupole_coupling_size_MHz": 0.0095, "highest_NQR_line_MHz": 0.0071}}}, "ground_state": {"method": "r²SCAN", "program": "dft", "energy_above_hull_meV_per_atom": 0, "magnetic_order": "none"}, "notes_on_the_results": {"notes": ["The remaining notes are on the crystal's structure and ground state.", "At its size, the gap in r²SCAN is typically 20 to 40% too narrow, by our tests, and can be under half the real one."]}, "run_times": {"this_property": ["r²SCAN single point with electric field gradients (4 atoms, 486 k-points): 16 s on 4 vCPUs (Intel Xeon)."]}}